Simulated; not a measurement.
{"formula": "Ga3O3(PO4)", "space_group": "R3m", "property": "point defect", "of": {"defect": "S on O's site", "site": ["O", "9b", 0.207, 0.793, 0.772]}, "method": {"name": "r²SCAN supercell at one k-point, searched from several starting structures in PBEsol, relaxed in VASP, given its energies by single points in our DFT code, corrected for its size, and set against HSE06's band edges", "program": "VASP 6.6.1 for the supercells' structures, with our DFT code for their energies, our DFT code for the band edges and the permittivity, and pydefect 0.10.1 for the correction", "known_error": "This sort of defect wasn't checked systematically, but donors' levels deeper than 0.1 eV were 0.4 eV from measured ones on average, and anion vacancies' 0.6 eV; formation energies were 0.5 eV off for Schottky and Frenkel pairs, nearly all in halides, and a like calculation of neutral oxygen vacancies was 0.8 eV off. All those tests but the oxygen vacancies' had VASP's energies for the supercells, and not our DFT code's. The cells weren't relaxed again in our DFT code, which would usually change the energies only slightly. A capture's relaxation and emission peak are more sensitive to that."}, "notes": ["The remaining notes are on the crystal's structure and ground state.", "The gap in r²SCAN is typically 20 to 30% too narrow, by our tests."], "values": {"host_band_gap_eV": 5.43, "stable_charges": [4, 2, 0], "further_charges_may_be_stable": true, "transition_levels": [{"charges": "+4/+2", "above_valence_band_eV": 1.18, "below_conduction_band_eV": 4.25}, {"charges": "+2/0", "above_valence_band_eV": 1.76, "below_conduction_band_eV": 3.67}], "formation_energy_with_fermi_level_at_valence_band_top_eV": {"+4": null, "+3": -2.84, "+2": null, "+1": -0.31, "0": 1.42}, "formation_energy_with_fermi_level_in_mid_gap_eV": 1.42, "growth_for_these_energies": {"favours_the_defect": "most", "chemical_potentials_from_elements_at_0_K_eV": {"S": 0.0, "O": -2.13}, "in_equilibrium_with": ["solid GaPO₄ from the Materials Project", "solid Ga₂S₃ from the Materials Project"]}, "capture_of_a_carrier": {"charge_before": 2, "captures": "electron", "zero_phonon_line_eV": 3.64, "relaxation_energy_eV": 3.02, "mean_phonon_energy_meV": 49, "huang_rhys_factor": 62.1, "classical_barrier_to_nonradiative_capture_eV": 0.03, "emission_peak_if_radiative_eV": null, "emission_width_at_300_K_eV": null}}, "structure": {"cell": {"a": 7.904, "c": 6.739}, "sites": [["Ga", "9b", 0.1299, 0.8701, 0], ["P", "3a", 0, 0, 0.5894], ["O", "3a", 0, 0, 0.8238], ["O", "9b", 0.207, 0.793, 0.772], ["O", "9b", 0.2265, 0.7735, 0.1965]], "relaxed_in": "r²SCAN", "starting_structure": "a measured one from the Crystallography Open Database"}, "ground_state": {"method": "r²SCAN", "program": "our DFT code", "energy_above_hull_meV_per_atom": 0, "magnetic_order": "none"}, "notes_on_the_results": {"notes": ["Charges from +4 to −2 were calculated, in a supercell of 88 atoms whose images lie 10.2 Å apart. There, at one mean-value k-point, away from Γ, VASP relaxed 25 defect structures with PBEsol, and then, with r²SCAN, the best at each charge that the defect held. A relaxation stops, often at its first step in the second functional, once it is predicted to gain under 4 meV more in the first or 8 meV in the second, and that gain is counted. One that runs out of steps may have up to 50 meV left. The size correction (after Kumagai and Oba) uses a static permittivity of 7.6 to 9.4 by axis. Of three sites it is on the one that is lowest at a charge of 0, by 0.66 and 2.16 eV in PBEsol. Its other charges were started only there, and on another site its levels may differ.", "Aligned by the mean electrostatic potential, HSE06's valence-band top lies 0.85 eV below r²SCAN's, and its conduction-band bottom 0.39 eV above r²SCAN's, whose gap is 4.20 eV with the supercell's settings. Unless it is said below, a deep level stays put while those edges move, so its depth changes by that edge's shift.", "The formation energies and levels are from single points in our DFT code with r²SCAN, at the same k-point, on the structures that VASP relaxed: the perfect cell's and the defect's at charges of +4, +3, +2, +1 and 0. The elements' energies are our DFT code's too, as the chemical potentials are. The structures, the spins, the orbitals that decide which states count and the relaxation that follows a capture are VASP's. So are r²SCAN's own gap and band edges above.", "The level (+4/+2) takes more than one electron at once (negative U), and there the charge +3 lies 0.45 eV higher. The level (+2/0) takes more than one electron at once, but there the charge +1 lies 0.03 eV higher, so near that a negative U isn't shown.", "At a charge of 0, it has 3 Ga at 2.16 to 2.23 Å, where O had 3 Ga at 1.86 to 1.89 Å, and lies 0.4 Å off the site. At a charge of +2, it has 1 O at 1.71 Å, where O had 3 Ga at 1.86 to 1.89 Å (of which 3 Ga are now 2.31 to 2.65 Å away), and lies 0.6 Å off the site, and one Ga atom has moved 0.8 Å away from the defect's site. At a charge of +4, it has 2 O at 1.67 to 1.72 Å, where O had 3 Ga at 1.86 to 1.89 Å (of which 3 Ga are now 2.67 to 3.58 Å away), and lies 1.7 Å off the site, and 2 Ga atoms have moved 0.9 to 1.1 Å away from the defect's site.", "At a charge of +2 the defect can capture an electron from the conduction-band bottom, which frees 3.64 eV. The atoms then move, by 6.1 amu^½ Å in mass-weighted distance, and give 3.02 eV to phonons, so the emission peaks at 0.61 eV. Of that relaxation, 0.32 eV is the correction for the cell's size, mostly for the ions' polarisation beyond it. The motion and its forces are only those within the cell. By the forces that set off that motion, the phonons' mean energy is 49 meV, and so the Huang–Rhys factor is 62. That makes the band 0.90 eV wide at half its height in the cold, and 1.05 eV at 300 K. The two states' parabolas cross 0.03 eV up, which is the classical barrier to capture without light. Any error in HSE06's gap passes into these energies. This capture is at the level (+2/+1), 1.79 eV above the valence-band top and 3.64 eV below the conduction-band bottom. That isn't among the levels above, since the state at a charge of +1 misses being stable by 0.03 eV where it comes nearest. In that state, with one unpaired electron and 67% of the atoms' spin on one S, it has 3 Ga at 2.23 to 2.38 Å and 2 O at 2.62 Å, where O had 3 Ga at 1.86 to 1.89 Å and 1 O at 2.57 Å. Stiff modes rule the phonons' mean energy, so the Huang–Rhys factor is a lower bound. By these energies so much of what the capture frees goes to phonons that it would hardly give light, so its peak and width are only for information. In our tests in GaN, this method's emission peaks were 0.15 to 0.9 eV too low.", "O₂ is taken as no richer than at 1000 K and 1 bar, and all else is at 0 K. With the Fermi level near enough to the valence-band top its energy is below zero, so it would form until it had pushed the Fermi level back.", "The size correction reaches 3.0 eV, so the energy at a charge of +4 and +3 is less sure. No charge more positive than +4 was calculated, though it may reach one, so a level may be missing, and the formation energy too high. An electron that might trap itself beside it wasn't sought. Only the nearest neighbours are listed, so longer bonds may be left out. HSE06 often makes so wide a gap too narrow, by a few tenths of an eV or, in the widest, by over 2 eV, so levels may lie further from one edge or both than is given, and one just inside the true gap may be missed. The edges' error also passes into the formation energies of charged states, and of those with a shallow or localised carrier.", "At one or more charges, the potentials at the distant atoms, on which the correction for the supercell's size is aligned, disagree among themselves. So that correction is unusually uncertain there, and the values that it's likeliest to spoil aren't given.", "With two or more holes, this defect may have a lower structure than the search found, since the atoms around it can then bond or move in more ways than were tried. So the values that this is likeliest to change aren't given, and the others are for the structures that were found."]}, "run_times": {"this_property": ["Our DFT code, r²SCAN single point, 7 runs: from 9 s (11 atoms, 100 k-points) to 56 s (88 atoms, 1 k-point, spin-polarised, charged cell) on 4 vCPUs, summing to 3.2 min.", "Our DFT code, HSE06 single point with band energies (11 atoms, 54 k-points, bands at 3 k-points): 27 s on 16 vCPUs (AMD EPYC).", "Our DFT code, r²SCAN single point with band energies (11 atoms, 160 k-points, bands at 4 k-points): 14 s on 4 vCPUs (AMD EPYC).", "Our DFT code, r²SCAN DFPT Γ-point phonons, permittivity and Born charges with their ground state (11 atoms, 100 k-points, further k-points of its own for the field's response): 19 s on 16 vCPUs (AMD EPYC).", "pydefect, finite-size charge corrections, 26 runs: 2 to 4 s each on 4 vCPUs (AMD EPYC), summing to 67 s.", "Its runs, timed or not, include those on the perfect crystal, and any on an element, but not those behind its hull of competing phases."]}}